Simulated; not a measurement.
{"formula": "LiBi2RuO6", "space_group": "P2_1/c", "property": "relaxed structure and formation energy", "method": {"name": "r²SCAN", "program": "dft", "known_error": "On oxides and halides in our tests, it missed measured formation enthalpies by 0.07 eV per atom and volumes by 1% on average. Its competing phases and elements may have used any of our builds. Put on one zero, their energies agreed within 0.13 meV per atom in nine of ten, but about one magnetic run in fifty ended in another state."}, "notes": ["A learned potential took the relaxation's first steps, and DFT finished it. No distortion of lower symmetry was looked for, except any that an order of spins or orbitals brings, so the crystal may be unstable against one.", "The values with spin–orbit coupling rest on a further run, with no atom moved and the spins started along c. All the others leave it out. In our tests on four compounds of Pb, formation energies lay 0.12 eV per atom below measured enthalpies on average without the coupling, and 0.03 below with it.", "The hull is built from a list of measured and predicted phases of these elements, in the same method. Most of those were relaxed by a learned potential and then loosely by DFT, which in a few left the potential's cell as it was.", "In our tests the cohesive energies of 22 transition metals missed by 0.4 eV per atom on average, and a compound carries its elements' errors in proportion.", "Without spin–orbit coupling, which lowers free atoms of Tl, Pb, Bi and Po, the cohesive energy is too high.", "A label such as O1 counts that element's sites, in the structure's order.", "The formation energy is relative to bcc Li, rhombohedral Bi, hcp Ru and O₂ molecules.", "Our list of phases has no other structure of this formula, so none was compared.", "With spin–orbit coupling a gap in r²SCAN is usually too narrow, so it needn't be nearer the real one than the gap without.", "The magnetic orders were compared without spin–orbit coupling, which is strong on Ru, and can change which is lowest.", "r²SCAN can choose the wrong magnetic order, or give one to a crystal that really has none."], "caution": "Some of these results are doubtful; see the notes after them.", "values": {"formation_energy_eV_per_atom": -1.394, "energy_above_hull_meV_per_atom": 9, "cohesive_energy_eV_per_atom": 4.34, "band_gap_eV": 0.68, "gap_is_direct": false, "least_direct_gap_eV": 0.74, "density_g_per_cm3": 8.46, "volume_Å3_per_atom": 12.2, "magnetic_order": "antiferromagnetic", "kind_of_order_is_decided_in_this_method": true, "net_moment_μB_per_formula_unit": 0.0, "formation_energy_with_spin_orbit_eV_per_atom": -1.296, "band_gap_with_spin_orbit_eV": 0.48, "dimensions_of_bonding": 3, "is_polar": false, "nearest_neighbours_Å": {"Ru–O": 1.95, "Li–O": 2.09, "Bi–O": 2.25}, "neighbours": {"Li": "6 O (2 at 2.09, 2 at 2.21 and 2 at 2.23 Å) [LiO₆ octahedron, angles 84 to 96°]", "Bi": "8 O at 2.25 to 2.81 Å [1 more O at 3.30 Å]", "Ru": "6 O (2 at 1.95, 2 at 1.96 and 2 at 1.97 Å) [RuO₆ octahedron]", "O1": "1 Ru at 1.97 Å, 1 Li at 2.21 Å and 3 Bi (1 at 2.31, 1 at 2.49 and 1 at 2.81 Å)", "O2": "1 Ru at 1.95 Å, 1 Li at 2.23 Å and 3 Bi (1 at 2.42, 1 at 2.57 and 1 at 2.80 Å)", "O3": "1 Ru at 1.96 Å, 1 Li at 2.09 Å and 2 Bi at 2.25 and 2.39 Å"}, "shortest_distances_of_other_pairs_Å": {"Li–Bi": 3.16, "Bi–Ru": 3.24, "Bi–Bi": 3.79, "Li–Ru": 3.85}, "lowest_mixture_of_other_formulas": [{"formula": "LiBi4Ru3O14", "space_group": "C2/c", "share_of_atoms": 0.55, "formation_energy_eV_per_atom": -1.311, "structure_is_by_analogy": true}, {"formula": "Bi2O3", "space_group": "P2_1/c", "share_of_atoms": 0.25, "formation_energy_eV_per_atom": -1.284, "structure_is_from": "the Materials Project"}, {"formula": "Li3RuO4", "space_group": "P2/c", "share_of_atoms": 0.2, "formation_energy_eV_per_atom": -1.808, "structure_is_from": "the Materials Project"}], "energy_above_that_mixture_meV_per_atom": 9}, "structure": {"cell": {"a": 5.414, "b": 5.851, "c": 9.384, "beta": 124.8}, "sites": [["Li", "2a", 0, 0, 0], ["Bi", "4e", 0.2338, 0.0633, 0.7413], ["Ru", "2d", 0.5, 0, 0.5], ["O", "4e", 0.154, 0.1714, 0.4613], ["O", "4e", 0.2666, 0.7192, 0.4404], ["O", "4e", 0.3648, 0.0423, 0.258]], "relaxed_in": "r²SCAN", "before_relaxation": {"source": "a guess, made by putting other elements into another crystal's structure, and relaxing or resizing it with learned potentials", "space_group": "P2_1/c", "cell": {"a": 5.411, "b": 5.801, "c": 9.471, "beta": 124.82}, "sites": [["Li", "2a", 0, 0, 0], ["Bi", "4e", 0.2266, 0.0674, 0.7289], ["Ru", "2d", 0.5, 0, 0.5], ["O", "4e", 0.1521, 0.1726, 0.4698], ["O", "4e", 0.2609, 0.7305, 0.4353], ["O", "4e", 0.3639, 0.0483, 0.258]]}}, "notes_on_the_results": {"notes": ["Through its 6 O, Li shares faces with 2 Bi, edges with 4 Bi, and corners with 2 Bi and 6 Ru. Through its 8 O, Bi shares faces with 1 Li and 1 Ru, edges with 2 Li, 4 Bi and 2 Ru, and corners with 1 Li, 6 Bi and 1 Ru. Through its 6 O, Ru shares faces with 2 Bi, edges with 4 Bi, and corners with 6 Li and 2 Bi.", "The band gap is indirect, from the zone-boundary point k = (0, 0.5, 0) to a point near k = (0.1, 0.02, 0.15). The least direct gap lies at the zone-boundary point k = (0, 0.5, 0). Here k is in the reciprocal axes of the conventional cell.", "Spin–orbit coupling changes the gap by at most a third, and on average narrows the direct gaps by under a third of the least one, so the bands are taken not to be inverted by it.", "Without a U, the gap in r²SCAN of a compound with moments on an open d shell can be several times too narrow."]}, "run_times": {"relaxation_and_ground_state": ["The learned potential PET-MAD, first guess at the structure, which DFT may not use (20 atoms): 9 s on 4 vCPUs (AMD EPYC).", "r²SCAN single point, 2 runs (20 atoms): 19 s (60 k-points, light settings) and 32 s (36 k-points, spin-polarised) on 4 vCPUs (Intel Xeon).", "r²SCAN single point, 12 runs (spin-polarised): from 9 s (20 atoms, 60 k-points, light settings) to 29 s (20 atoms, 192 k-points) on 16 vCPUs (Intel Xeon), summing to 4.1 min.", "r²SCAN relaxation, 2 runs (20 atoms, 72 k-points, spin-polarised): 35 s (10 steps) and 45 s (8 steps) on 16 vCPUs (Intel Xeon).", "r²SCAN single point with band energies, 3 runs (20 atoms, spin-polarised): from 18 s (60 k-points, bands at 13 k-points) to 88 s (160 k-points, bands at 279 k-points) on 16 vCPUs (Intel Xeon), summing to 2.4 min.", "r²SCAN+SOC single point with band energies, 2 runs (20 atoms, 60 k-points): 59 s (with a search for the band edges over many further k-points) and 70 s (bands at 13 k-points) on 16 vCPUs (Intel Xeon).", "Together these used 2.7 vCPU-hours."]}}